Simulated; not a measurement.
{"formula": "CaMg2Ni9", "space_group": "R-3m", "property": "plasma frequency and Fermi velocity", "method": {"name": "r²SCAN", "program": "The DFT code and BoltzTraP2 26.3.1", "known_error": "In our tests on 28 metals, its plasma frequencies missed the measured ones by 13% in the median and were mostly too high, most of all in the magnets Fe and FeSn, at 1.7 and 2.6 times the measured."}, "notes": ["BoltzTraP2 interpolated the bands from 396 irreducible k-points. The sums over the Fermi surface are at 300 K, without spin–orbit coupling. The plasma frequency is Drude's, unscreened. All electrons are taken to have one mean free path λ, which isn't calculated. Correlations that make electrons heavier are left out.", "These are the figures of the magnetic order that is given, and can change much with that order.", "The remaining notes are on the crystal's structure and ground state.", "r²SCAN can give a metal moments that are too large, or that the real one lacks, and can choose the wrong order."], "values": {"plasma_frequency_eV": 3.7, "rms_fermi_velocity_1e5_m_per_s": 3.09, "resistivity_times_mean_free_path_1e-16_ohm_m2": 12.9, "lowest_plasma_frequency_eV": 3.34, "highest_plasma_frequency_eV": 3.86, "resistivity_times_mean_free_path_along_best_axis_1e-16_ohm_m2": 12.0, "resistivity_times_mean_free_path_along_worst_axis_1e-16_ohm_m2": 15.1, "spin_polarisation_of_current_percent": 29}, "structure": {"cell": {"a": 4.82, "c": 23.339}, "sites": [["Ca", "3a", 0, 0, 0], ["Mg", "6c", 0, 0, 0.1434], ["Ni", "3b", 0, 0, 0.5], ["Ni", "6c", 0, 0, 0.3336], ["Ni", "18h", 0.1654, 0.8346, 0.2491]], "relaxed_in": "r²SCAN", "starting_structure": "a calculated one from the Materials Project"}, "ground_state": {"method": "r²SCAN", "program": "dft", "energy_above_hull_meV_per_atom": 0, "magnetic_order": "ferromagnetic"}, "notes_on_the_results": {"notes": ["The plasma frequency is 3.86 eV in the ab plane and 3.34 along c, with a root mean square of 3.70.", "The resistivity times λ is 12.0 × 10⁻¹⁶ Ω m² in the ab plane and 15.1 along c, with a harmonic mean of 12.9.", "The mean plasma frequency is 2.97 eV for the majority spin and 2.20 eV for the minority spin, which add in squares. In these sums the two spins have 0.19 and 0.53 states per eV and atom, with root-mean-square velocities of 4.85 and 2.14 × 10⁵ m/s. With one relaxation time, the current's spin polarisation is 29%, in favour of the majority spin."]}, "run_times": {"this_property": ["r²SCAN single point with band energies, 5 runs (12 atoms, 784 k-points, spin-polarised): from 40 s (bands at 58 k-points) to 60 s (bands at 396 k-points) on 16 vCPUs (AMD EPYC), summing to 4.4 min.", "BoltzTraP2, band interpolation and Boltzmann transport, 3 runs (12 atoms, 21 bands): from 15 s (58 irreducible k-points) to 20 s (396 irreducible k-points) on 4 vCPUs (Intel Xeon), summing to 52 s.", "Together these used 74 vCPU-minutes."]}}